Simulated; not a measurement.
{"formula": "BaUMoO6", "space_group": "C2/c", "property": "relaxed structure and formation energy", "method": {"name": "r²SCAN+U (U = 1 eV on uranium and 2.7 eV on Mo)", "program": "dft", "known_error": "On oxides and halides of Ce and uranium in our tests, it missed measured formation enthalpies by 0.04 eV per atom on average."}, "notes": ["A learned potential took the relaxation's first steps, and DFT finished it. No distortion of lower symmetry was looked for, except any that an order of spins or orbitals brings, so the crystal may be unstable against one.", "The values with spin–orbit coupling rest on a further run, with no atom moved and the spins started along c. All the others leave it out.", "The hull is built from a list of measured and predicted phases of these elements, in the same method. Most of those were relaxed by a learned potential and then loosely by DFT, which in a few left the potential's cell as it was.", "The energies of the metals with a U, and of O₂, F₂ and Cl₂, each have a shift that is fitted to measured formation enthalpies.", "A label such as O1 counts that element's sites, in the structure's order.", "The formation energy is relative to bcc Ba, uranium's fitted energy, Mo's fitted energy and O₂'s fitted energy.", "Our list of phases has no other structure of this formula, so none was compared.", "Uranium has no stable isotope, so this crystal is radioactive.", "Its gap is called direct or indirect in the zone of the magnetic cell, which is twice as large as the crystal's primitive cell and folds its bands.", "The formation energy isn't corrected for spin–orbit coupling.", "The gap in r²SCAN+U may be too narrow, but a U on Mo or W can also open a gap in a crystal that is really a metal.", "r²SCAN+U can choose the wrong magnetic order, or give one to a crystal that really has none.", "With a U, an order of the d orbitals can distort a crystal far more than it really does."], "caution": "Some of these results are doubtful; see the notes after them.", "structure": {"cell": {"a": 5.68, "b": 9.456, "c": 11.308, "beta": 91.5}, "sites": [["Ba", "4a", 0, 0, 0], ["U", "4e", 0, 0.3335, 0.25], ["Mo", "4e", 0, 0.6769, 0.25], ["O", "8f", 0.1267, 0.4973, 0.8455], ["O", "8f", 0.1828, 0.1937, 0.8511], ["O", "8f", 0.1899, 0.1879, 0.347]], "relaxed_in": "r²SCAN+U (U = 1 eV on uranium and 2.7 eV on Mo)", "before_relaxation": {"source": "a calculated one from the Alexandria database", "space_group": "P-31c", "cell": {"a": 5.627, "c": 11.426}, "sites": [["Ba", "2b", 0, 0, 0], ["U", "2c", "1/3", "2/3", 0.25], ["Mo", "2d", "2/3", "1/3", 0.25], ["O", "12i", 0.0031, 0.3775, 0.6529]]}}, "values": {"formation_energy_eV_per_atom": -2.884, "energy_above_hull_meV_per_atom": 126, "band_gap_eV": 1.16, "gap_is_direct": true, "least_direct_gap_eV": 1.16, "density_g_per_cm3": 6.21, "volume_Å3_per_atom": 16.87, "magnetic_order": "antiferromagnetic", "kind_of_order_is_decided_in_this_method": true, "net_moment_μB_per_formula_unit": 0.0, "band_gap_with_spin_orbit_eV": 1.04, "dimensions_of_bonding": 3, "is_polar": false, "nearest_neighbours_Å": {"Mo–O": 1.95, "U–O": 2.05, "Ba–O": 2.71}, "neighbours": {"Ba": "6 O (4 at 2.71 and 2 at 2.72 Å) [BaO₆ octahedron, angles 83 to 97°]", "U": "6 O (4 at 2.05 and 2 at 2.17 Å) [UO₆ octahedron, angles 77 to 96°]", "Mo": "6 O (2 at 1.95, 2 at 2.09 and 2 at 2.10 Å) [MoO₆ octahedron, angles 76 to 102°]", "O1": "1 U at 2.05 Å, 1 Mo at 2.09 Å and 1 Ba at 2.71 Å", "O2": "1 Mo at 1.95 Å, 1 U at 2.17 Å and 1 Ba at 2.71 Å", "O3": "1 U at 2.05 Å, 1 Mo at 2.10 Å and 1 Ba at 2.72 Å"}, "shortest_distances_of_other_pairs_Å": {"U–Mo": 3.2}, "lowest_mixture_of_other_formulas": [{"formula": "BaMoO4", "space_group": "I4_1/a", "share_of_atoms": 0.667, "formation_energy_eV_per_atom": -2.666, "structure_is_from": "the Materials Project"}, {"formula": "UO2", "space_group": "Cmce", "share_of_atoms": 0.333, "formation_energy_eV_per_atom": -3.696, "structure_is_from": "our own calculations"}], "energy_above_that_mixture_meV_per_atom": 126}, "notes_on_the_results": {"notes": ["The crystal's relaxation began in space group P-31c with 18 atoms in the primitive cell, and didn't keep that symmetry.", "Through its 6 O, Ba shares corners with 6 U and 6 Mo. Through its 6 O, U shares edges with 3 Mo, and corners with 6 Ba. Through its 6 O, Mo shares edges with 3 U, and corners with 6 Ba.", "Occupations of the f and d shells' natural orbitals, out of 1 for each spin, with U = 2.7 eV on Mo and 1 eV on uranium: U, majority 0.33, 0.31, 0.27, 0.14, 0.13 × 2, 0.02 and minority 0.32, 0.30, 0.21, 0.15, 0.12, 0.11, 0.02; Mo, majority 0.96, 0.94, 0.37, 0.34, 0.30 and minority 0.33, 0.31, 0.23, 0.16, 0.15.", "The electrons with a U may settle in several states, and this is the lowest that a search found in this cell. The orbitals with a U have less symmetry than the starting structure, and the atoms were free to follow.", "Its band edges weren't searched for again with spin–orbit coupling, so its gap with that may be too wide."]}, "run_times": {"relaxation_and_ground_state": ["The learned potential PET-OMat, first guess at the structure, which DFT may not use (18 atoms): 9 s on 4 vCPUs (Intel Xeon).", "r²SCAN+U single point, 12 runs (18 atoms): from 24 s (42 k-points, light settings) to 5.7 min (32 k-points, spin-polarised) on 4 vCPUs (Intel Xeon), summing to 14 min.", "r²SCAN+U single point, 19 runs: from 14 s (36 atoms, 12 k-points, spin-polarised, light settings) to 3.0 min (36 atoms, 64 k-points, spin-polarised) on 16 vCPUs, summing to 14 min.", "r²SCAN+U search for the lowest filling of the orbitals, 2 runs (18 atoms, 12 k-points, spin-polarised, light settings): 2.2 to 5.1 min each on 4 vCPUs (Intel Xeon).", "r²SCAN+U search for the lowest filling of the orbitals (36 atoms, 9 k-points, spin-polarised, light settings): 21 s on 16 vCPUs (Intel Xeon).", "r²SCAN+U relaxation, 3 runs (18 atoms): from 90 s (60 k-points, 9 steps) to 3.7 min (75 k-points, spin-polarised, 11 steps) on 16 vCPUs (Intel Xeon), summing to 7.9 min.", "r²SCAN+U single point with band energies, 3 runs (36 atoms, spin-polarised): from 70 s (12 k-points, bands at 11 k-points) to 3.9 min (64 k-points, bands at 78 k-points) on 16 vCPUs (Intel Xeon), summing to 8.6 min.", "r²SCAN+U+SOC single point with band energies (36 atoms, 12 k-points, bands at 11 k-points): 12 min on 16 vCPUs (Intel Xeon).", "Together these used 13 vCPU-hours."]}}